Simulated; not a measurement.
{"formula": "AcAsO", "space_group": "Cmcm", "property": "optical response and colour of a metal", "method": {"name": "r²SCAN", "program": "dft", "known_error": "In our tests on 21 metals, its reflectance near 633 nm missed the measured one by 4 percentage points in the median, but by 19 to 28 in copper, TiN and AuAl₂, and in an earlier test by 38 in VN."}, "notes": ["The spectrum is that of independent particles, without local fields or spin–orbit coupling. The free electrons' damping isn't calculated, but taken as 0.1 eV. The transitions between bands are smeared by 0.1 eV, and their lifetimes, which would smooth peaks and dips, are left out.", "A reflectance is a flat surface's at normal incidence, and the colour is that of its mirror reflection in daylight. They and ε are means over polarisations. The film is free-standing and has that mean ε, and the sunlight is AM1.5G. The sphere is far smaller than the wavelength, and a value for a range is a mean over photon energy. The dip is the lowest clear local minimum from 390 to 750 nm, and its place is only rough.", "The lowest plasmon is taken as the first energy at which ε₁ rises through zero with an ε₂ under 2, or under 5 if that zero is sharp. The strongest peak of energy loss can lie far higher."], "values": {"unscreened_plasma_energy_of_free_electrons_eV": 3.45, "least_unscreened_plasma_energy_over_polarisations_eV": 0.31, "polarisation_of_plasmon_and_onset": "along c", "lowest_plasmon_eV": 2.09, "interband_onset_eV": null, "width_of_clear_window_above_plasmon_eV": 0.54, "reflectance_percent": {"450 nm": 24, "550 nm": 14, "633 nm": 33, "650 nm": 35}, "permittivity_at_633_nm": {"ε1": 3.2, "ε2": 0.67}, "dip_in_reflectance": {"wavelength_nm": 550, "reflectance_percent": 14}, "interband_ε2": {"0.5 eV": 21, "0.75 eV": 4.4, "1 eV": 1.8, "1.25 eV": 1.1, "1.5 eV": 0.8, "2 eV": 0.51, "3 eV": 3.5, "5 eV": 8.0}, "colour_CIELAB": {"L*": 48, "a*": 22, "b*": -11, "C*": 25}, "sunlight_absorbed_by_an_opaque_piece_percent": 65, "daylight_through_a_10_nm_film_percent": 89, "width_of_hyperbolic_range_eV": 1.72, "absorption_of_a_small_sphere_in_water_um2_per_um3": {"400 to 700 nm": 10, "700 to 1350 nm": 4.9}, "mean_interband_ε2_from_800_to_2500_nm": 3.7}, "structure": {"cell": {"a": 4.307, "b": 14.428, "c": 4.285}, "sites": [["Ac", "4c", 0, 0.1634, 0.25], ["As", "4c", 0, 0.458, 0.25], ["O", "4c", 0, 0.7473, 0.25]], "relaxed_in": "r²SCAN", "starting_structure": "a calculated one from the Alexandria database"}, "ground_state": {"method": "r²SCAN", "program": "dft", "energy_above_hull_meV_per_atom": 0, "magnetic_order": "none"}, "notes_on_the_results": {"notes": ["The free electrons' plasma energy is 3.45 eV (2.4 along a, 0.3 along b and 5.5 along c). The plasmon is given for light polarised along c, where the crystal conducts best. With the transitions between bands, the lowest plasmon lies at 2.09 eV, where that polarisation's ε₁ rises through zero and ε₂, with the free electrons' part, is 1.0. By axis, the lowest plasmons are: 1.05 eV along a, none under 8 eV along b and 2.09 eV along c.", "Up to 8 eV, the mean ε₂ of the transitions between bands has local peaks of 6.3 at 3.5 eV and 9.3 at 5.7 eV. For light polarised along c, the ε₂ of the transitions between bands is already over 1 at 0.3 eV, the lowest energy that is looked at, so no onset is given. But it falls under 1 higher up. Counting only energies below 5 eV, it stays there longest from 1.56 eV, and that stretch ends at 2.63 eV. It stays under 1 from the plasmon up to 2.63 eV, which is a clear window of 0.54 eV.", "At 633 nm, by axis, ε is 4.4 + 0.34i along a, 7.1 + 0.77i along b and −1.9 + 0.92i along c. Depending on the polarisation, it reflects 13% along a, 21% along b and 65% along c, a contrast of 52 points.", "Between 0.5 and 5 eV, a small sphere of it in water absorbs with its most prominent peak at 1.85 eV, where its cross-section for each volume is 63 μm² per μm³ and ε is −3.5 + 1.1i for the polarisation that absorbs most. The sphere's plasmon needs ε₁ near −3.5 and a small ε₂.", "From 0.3 eV, the lowest energy that is looked at, to 2.02 eV the crystal is hyperbolic: ε₁ is negative for one polarisation and positive for another, and in both larger in size than ε₂. The loss matters least at 1.20 eV, where ε is 1.4 + 0.89i along a, 7.0 + 0.80i along b and −22 + 3.9i along c. Its upper end is set by the negative ε₁, and just beyond it ε is −0.79 + 0.91i along c."]}, "run_times": {"this_property": ["r²SCAN single point with independent-particle optics (6 atoms, 450 k-points, 63 empty bands, k·p interpolation between the k-points): 34 min on 4 vCPUs (Intel Xeon)."]}}